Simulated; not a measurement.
{"formula": "FeTi2O5", "space_group": "Cmcm", "property": "dielectric response", "method": {"name": "r²SCAN+U (U = 2.5 eV on Fe and 1.4 eV on Ti) finite displacements for the vibrations and the Born charges, by forces and Berry phases, and HSE06 perturbation theory for the electronic permittivity, at 0 K, in its magnetic order and averaged over that order's domains", "program": "dft", "known_error": "In our tests of this method on magnetic insulators in which HSE06 gave a value, most of them with a U, the electronic permittivity was typically 5% from the measured one (12 crystals, whose mean errors reached 10%), and the static one typically 7% (15, many measured at room temperature, whose mean errors reached 21%)."}, "notes": ["Perturbation theory here doesn't take r²SCAN with spin, so the electronic permittivity is HSE06's, on the same structure.", "The indices and the reflectance, at normal incidence, hold well below the gap and above the vibrations, and the polarisability is by Clausius and Mossotti's relation. A single permittivity is a mean over directions, and the single index and the reflectance follow from the mean electronic permittivity. The principal indices are listed lowest first, and the birefringence is their spread.", "Tensors have x along a and y in the plane of a and b, and a Born tensor is that of the atom at its site's listed position, with a row for each direction of the field. An element's sites are numbered in the structure's order.", "The listed frequencies are harmonic, at Γ and transverse, with each degenerate set given once. Stability away from Γ wasn't calculated.", "The remaining notes are on the crystal's structure and ground state.", "In our tests on oxides, the gap in r²SCAN with a U missed measured ones by 0.5 eV on average, and was about as often too wide as too narrow.", "r²SCAN+U can choose the wrong magnetic order, or give one to a crystal that really has none."], "caution": "Some of these results are doubtful; see the notes after them.", "structure": {"cell": {"a": 3.738, "b": 9.823, "c": 10.126}, "sites": [["Fe", "4c", 0, 0.1923, 0.25], ["Ti", "8f", 0, 0.1337, 0.5665], ["O", "4c", 0, 0.7934, 0.25], ["O", "8f", 0, 0.0456, 0.1117], ["O", "8f", 0, 0.3138, 0.0583]], "relaxed_in": "r²SCAN+U (U = 2.5 eV on Fe and 1.4 eV on Ti)", "starting_structure": "a calculated one from the Materials Project"}, "values": {"static_permittivity": 22.8, "electronic_permittivity": 5.06, "ionic_permittivity": 17.8, "refractive_index": 2.25, "principal_refractive_indices": [2.199, 2.251, 2.299], "birefringence": 0.1, "reflectance_below_the_gap": 0.148, "electronic_polarisability_Å3_per_formula_unit": 12.8, "static_permittivity_tensor": [[21.4, 0, 0], [0, 19.2, 0], [0, 0, 27.9]], "electronic_permittivity_tensor": [[4.84, 0, 0], [0, 5.29, 0], [0, 0, 5.07]], "born_charges_e": [{"site": "Fe", "mean": 2.31, "tensor": [[1.78, 0, 0], [0, 2.22, 0], [0, 0, 2.92]]}, {"site": "Ti", "mean": 5.46, "tensor": [[5.78, 0, 0], [0, 5.62, 0.55], [0, 0.85, 4.98]]}, {"site": "O1", "mean": -2.68, "tensor": [[-2.2, 0, 0], [0, -1.78, 0], [0, 0, -4.06]]}, {"site": "O2", "mean": -2.4, "tensor": [[-0.92, 0, 0], [0, -3.62, 0.12], [0, 0.02, -2.67]]}, {"site": "O3", "mean": -2.87, "tensor": [[-4.65, 0, 0], [0, -2.22, -0.24], [0, -0.3, -1.75]]}], "infrared_active_frequencies_cm-1": [107, 161, 223, 227, 259, 269, 283, 320, 321, 336, 384, 429, 430, 504, 553, 634, 692, 727], "permittivity_that_each_adds": [0.11, 0.27, 0.07, 3.41, 0.65, 2.66, 1.07, 2.78, 0.32, 0.02, 3.32, 0.68, 1.03, 0.88, 0.0, 0.07, 0.06, 0.37], "other_optical_frequencies_cm-1": [101, 131, 162, 163, 167, 170, 205, 209, 215, 275, 276, 286, 302, 348, 364, 408, 416, 451, 465, 482, 486, 503, 603, 612, 621, 742, 764], "highest_polar_longitudinal_frequency_cm-1": 860}, "ground_state": {"method": "r²SCAN+U", "program": "dft", "energy_above_hull_meV_per_atom": 2, "magnetic_order": "antiferromagnetic"}, "notes_on_the_results": {"notes": ["Of the 17.8 that the ions add to the mean permittivity, 3.41 comes from the vibration at 227 cm⁻¹ (kinetic energy 56% Fe and 40% O), 3.32 from that at 384 cm⁻¹ (82% O) and 2.78 from that at 320 cm⁻¹ (59% O and 38% Ti). The lowest vibration that adds 0.1 or more is at 107 cm⁻¹ (62% Ti and 33% O), and adds 0.11. The polar vibrations' mean frequency, weighted by what each adds and taken over inverse squares, is 288 cm⁻¹.", "The lowest optical vibration's kinetic energy is 65% Ti and 35% O, and the highest one's 92% O.", "Where the gap without exact exchange is narrow or closed, as it is here, HSE06's electronic permittivity can be far off.", "The structure's symmetry forbids piezoelectricity.", "For comparison, the crystal was relaxed again and calculated wholly in PBEsol, with a U of 3.5 eV on Fe. Its volume there is 1.4% smaller. That gives a mean electronic permittivity of 6.19 and a static one of 27.0, with the lowest vibration at 94 cm⁻¹. That relaxation, and any run in PBEsol with phonons or Berry phases, count in this record's times, but not in its values."]}, "run_times": {"this_property": ["r²SCAN+U finite-difference Γ-point phonons with their ground state (32 atoms, 81 k-points, spin-polarised): 78 min on 16 vCPUs (AMD EPYC).", "r²SCAN+U single point with Berry-phase polarisation, 27 runs (32 atoms, 140 k-points, spin-polarised): 3.0 to 13 min each on 16 vCPUs, summing to 3.2 h.", "HSE06 single point (32 atoms, 24 k-points, spin-polarised): 6.7 min on 16 vCPUs (AMD EPYC).", "HSE06 DFPT permittivity and Born charges with their ground state (32 atoms, 24 k-points, spin-polarised): 58 min on 32 vCPUs (AMD EPYC).", "PBEsol+U single point, 2 runs (32 atoms, 36 k-points, spin-polarised): 23 to 24 s each on 4 vCPUs (AMD EPYC).", "PBEsol+U single point (32 atoms, 120 k-points, spin-polarised): 24 s on 16 vCPUs (AMD EPYC).", "PBEsol+U search for the lowest filling of the orbitals (32 atoms, 8 k-points, spin-polarised, light settings): 73 s on 4 vCPUs (AMD EPYC).", "PBEsol+U relaxation (32 atoms, 36 k-points, spin-polarised, 6 steps): 23 s on 16 vCPUs (AMD EPYC).", "PBEsol+U single point with band energies, 2 runs (32 atoms, 120 k-points, spin-polarised): 14 s (bands at 10 k-points) and 39 s (bands at 77 k-points) on 16 vCPUs (AMD EPYC).", "PBEsol+U DFPT Γ-point phonons, permittivity and Born charges with their ground state (32 atoms, 81 k-points, 160-point k-mesh for the field's response in a reduced basis, spin-polarised): 76 min on 32 vCPUs (AMD EPYC).", "Together these used 145 vCPU-hours."]}}